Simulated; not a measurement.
{"subject": "4H-SiC with V on 1.56% of the Si sites (7.6×10²⁰ cm⁻³)", "series": ["Dopants on 1.56% of the Si sites of 4H-SiC (7.6×10²⁰ cm⁻³)", "V on Si in 4H-SiC"], "host": {"name": "4H-SiC", "space_group": "P6_3mc", "conventional_vectors_ang": {"a": [1.539, -2.665, 0.0], "b": [-3.078, 0.0, 0.0], "c": [0.0, 0.0, -10.077]}, "about": "Its lattice was relaxed beforehand in our DFT code, with r²SCAN.", "conduction_edge_at": "M", "valence_edge_at": "Γ"}, "cell": {"about": "One neutral dopant in a periodic cell with the undoped lattice, so the dopants form an ordered array, all of them substitutional, with no pairs, clusters or compensating defects. It doesn't show whether so much can be dissolved, or how much of it would be active in a real sample. In particular, one neutral dopant can't form a negative DX centre by taking another's electron.", "formula": "Si63C64V", "nearest_dopants_apart_ang": 10.1, "vectors_ang": [[0.0, 0.0, 10.077], [12.311, 0.0, 0.0], [-6.156, 10.662, 0.0]]}, "structure": {"method": "r²SCAN in VASP 6.6.1 (our patched build), on a k-mesh of 3×3×3, through Γ, with our own optimiser. PBEsol first relaxed 12 starts with no symmetry in a cell of 72 atoms: the dopant on each of the 2 distinct sites, and on the best one or two, with its neighbours moved out or in, with a bond broken in either of two ways, and shaken. r²SCAN then relaxed the lowest few there, each with the symmetry that it nearly had, and the best once more with no symmetry and a bond stretched. The lowest, and up to three others that might be lower at this concentration, were then relaxed in this cell. A form with less symmetry is taken only if it's lower by about 0.03 eV. In r²SCAN, a dopant whose valence differs from the replaced atom's began with a moment, and unless one is given lost it, or was lower without it. A hybrid's own relaxation, which wasn't run, might trap a carrier that this leaves free.", "site": "Si 2a, beside 4 C (quasi-cubic)", "point_group": "m", "keeps_the_site's_symmetry": false, "dopant's_move_ang": 0.05, "bonds_ang": ["C 1.958", "C 1.968", "C 1.968", "C 1.993"], "moment_bohr_magnetons": 1.0, "the_replaced_atom's_bonds_ang": ["C 1.883", "C 1.883", "C 1.883", "C 1.889"], "atoms_near_the_dopant_ang": ["V 0.000 0.000 0.000", "C 1.618 0.934 -0.584", "C -0.022 -1.871 -0.608", "C -1.632 0.916 -0.608", "C 0.009 0.005 1.993", "Si 1.543 0.891 -2.468", "Si -0.009 -1.801 -2.479", "Si -1.564 0.893 -2.479", "C -0.008 -0.004 -3.080", "Si -1.552 2.666 0.056", "Si 1.533 -2.677 0.056", "Si 3.093 -0.007 0.060", "Si 1.540 2.682 0.060", "Si -3.106 -0.008 0.056", "Si -1.560 -2.686 0.056", "Si -1.543 -0.891 2.569", "Si 1.539 -0.896 2.580", "Si -0.006 1.781 2.580", "C 3.069 -1.783 -0.570", "C -0.009 3.550 -0.570", "C -3.093 -1.785 -0.572", "C -1.547 2.663 1.943", "C 1.532 -2.671 1.943", "C 3.077 -0.006 1.947", "C 1.534 2.668 1.947", "C -3.086 -0.005 1.943", "C -1.547 -2.670 1.943"], "other_forms": [{"energy_over_it_eV": 0.13, "site": "Si 2a, beside 4 C (quasi-cubic)", "point_group": "3m", "keeps_the_site's_symmetry": true, "dopant's_move_ang": 0.05, "bonds_ang": ["C 1.964", "C 1.964", "C 1.964", "C 1.987"], "moment_bohr_magnetons": 1.0}], "notes": ["Another site or form lies close, and the other methods might prefer it."]}, "lattice_strain": {"method": "r²SCAN in VASP 6.6.1 (our patched build): the doped cell's stress, less the undoped cell's and corrected for the plane waves' cutoff and the forces left on its atoms, over the host's stiffness. This is the strain that would free the cell, to first order, averaged over the dopant's orientations. It includes the free carriers' own effect. The bands below are at the undoped lattice, and the gap's further change is the undoped host's under this strain, in r²SCAN.", "known_error": "Against measured lattices, for 17 dopants in Si, Ge, diamond, GaAs, GaSb and two oxides, the median error in the strain over the dopants' density was 0.25 Å³, or 9%, with every sign right, which passed our check. In those oxides, Nb's in SrTiO₃ was 1% too large, and Sn's in In₂O₃ 37% too small. It has no layered host.", "mean_linear_strain_percent": 0.1, "by_axis_percent": {"across c": 0.123, "along c": 0.053}, "linear_strain_over_the_dopants'_density_ang3": 1.32, "gap's_further_change_eV": 0.003}, "bands": {"method": "Each method is a self-consistent run in VASP 6.6.1 (our patched build) on the structure above, with a Gaussian smearing of 0.08 eV and no spin–orbit coupling. Our own script unfolds its orbitals by projecting them on the host's Bloch states. A doped cell's band edge is where most of the weight of the host's edge state has gone, so the dopant's own states may lie in the gap beyond it. Where the dopant splits degenerate states, an edge or valley is the mean of those that fold onto one k-point of the cell. Changes are from the same cell with no dopant, and an edge's own shift is against the mean potential at the cores of the host's atoms beyond the dopant's neighbours. A share on an atom is that of the weight within all the atoms' spheres. Carriers count as free where over half of their orbital (or 35%, if that gives a whole number of them) lies on the host's few states nearest the edge, or nearly all on its nearest dozen, and the edge itself holds some. Two filled orbitals that share one such state evenly count as one. The plane waves reach 430 eV, with the PAW files C_GW, Si_GW and V_sv. Levels are from the doped cell's valence edge, and their ranges are over the k-points that were run. The dopant's own are the states with over a quarter of their weight on it, within the energies that were looked at. For these levels, an edge that isn't well defined is taken as the undoped cell's, aligned by the potential at the cores, or, in a cell with no free carriers or partly filled band, as its lowest empty level, if that is higher.", "known_error": "Which of a dopant's carriers are bound, and its own levels, weren't checked against measurements, and one dopant in a cell can't be a mixture of charge states. Mo on 6.25% of In₂O₃'s In sites has no free electrons here in HSE06, though measured Mo-doped films have 2 to 5×10²⁰ cm⁻³. In our tests on F in ZnO and Al in Si, a cutoff of 620 eV with finer grids moved the meta-GGAs' change of gap, Fermi level and mass by at most 1%. For Al in 54 atoms of Si, a finer k-mesh moved HSE06's by 3%, 1% and under 1%. The array's shape matters. For 147 dopants in two shapes of cell, scaled to one concentration, r²SCAN's change of gap differed by a median of 0.012 eV (28% of it), and for one in ten by over 0.04 eV, or more than its own size. ", "HSE06, a screened hybrid": {"k_mesh": "2×2×2, shifted off Γ", "spin": "It was started with a moment, and the array's moments are all parallel. An edge's level is the two spins' mean.", "outcome": "It gives no free carriers.", "moment_bohr_magnetons": {"cell": 1.0, "in_the_dopant's_sphere": 1.01, "in_its_neighbours'": -0.09}, "undoped_gap_eV": 3.136, "gap_change_eV": 0.002, "conduction_edge": {"shift_eV": -0.049, "weight_kept_percent": 64, "on_the_dopant_percent": 17.0, "split_in_the_majority_spin_between": [{"shift_eV": -0.156, "weight_percent": 31}, {"shift_eV": -0.038, "weight_percent": 29}, {"shift_eV": 0.065, "weight_percent": 31}], "minority_spin_over_majority_eV": -0.014}, "valence_edge": {"shift_eV": -0.052, "weight_kept_percent": 95, "on_the_dopant_percent": 0.9, "minority_spin_over_majority_eV": 0.004}, "gap_between_the_cell's_filled_and_empty_bands_at_the_k_points_run_eV": 2.406, "impurity_bands_in_the_gap": [{"spin": "majority", "mean_eV": 0.29, "filled_percent": 100, "on_the_dopant_percent": 70, "on_its_neighbours_percent": 8, "can_hold_electrons": 1}, {"spin": "majority", "mean_eV": 2.81, "filled_percent": 0, "on_the_dopant_percent": 83, "on_its_neighbours_percent": 2, "can_hold_electrons": 1}], "dopant's_own_levels": [{"shell": "d", "lies": "in the gap", "spin": "majority", "mean_eV": 0.29, "filled_percent": 100, "on_the_dopant_percent": 70}, {"shell": "d", "lies": "in the gap", "spin": "majority", "mean_eV": 2.81, "filled_percent": 0, "on_the_dopant_percent": 83}, {"shell": "d", "lies": "in the conduction band", "spin": "majority", "mean_eV": 3.34, "filled_percent": 0, "on_the_dopant_percent": 50}, {"shell": "d", "lies": "in the conduction band", "spin": "minority", "mean_eV": 3.76, "filled_percent": 0, "on_the_dopant_percent": 51}, {"shell": "d", "lies": "in the conduction band", "spin": "majority", "mean_eV": 4.04, "filled_percent": 0, "on_the_dopant_percent": 44}], "energies_looked_at_eV": [-1.2, 6.5], "notes": ["The cell's own gap is narrower than that between these edges, since other states lie between them."]}, "r²SCAN, a meta-GGA": {"k_mesh": "3×3×3, through Γ", "spin": "It was started with a moment, and the array's moments are all parallel. An edge's level is the two spins' mean.", "outcome": "It gives no free carriers.", "moment_bohr_magnetons": {"cell": 1.0, "in_the_dopant's_sphere": 0.97, "in_its_neighbours'": -0.08}, "undoped_gap_eV": 2.605, "gap_change_eV": 0.002, "conduction_edge": {"shift_eV": -0.048, "weight_kept_percent": 62, "on_the_dopant_percent": 16.0, "split_in_the_majority_spin_between": [{"shift_eV": -0.195, "weight_percent": 12}, {"shift_eV": -0.153, "weight_percent": 16}, {"shift_eV": -0.04, "weight_percent": 28}, {"shift_eV": 0.063, "weight_percent": 33}], "minority_spin_over_majority_eV": -0.015}, "valence_edge": {"shift_eV": -0.049, "weight_kept_percent": 95, "on_the_dopant_percent": 1.0, "minority_spin_over_majority_eV": 0.003}, "gap_between_the_cell's_filled_and_empty_bands_at_the_k_points_run_eV": 0.588, "impurity_bands_in_the_gap": [{"spin": "majority", "mean_eV": 1.11, "range_eV": [1.08, 1.15], "filled_percent": 100, "on_the_dopant_percent": 82, "on_its_neighbours_percent": 4, "can_hold_electrons": 1}, {"spin": "majority", "mean_eV": 1.78, "range_eV": [1.74, 1.81], "filled_percent": 0, "on_the_dopant_percent": 84, "on_its_neighbours_percent": 3, "can_hold_electrons": 1}, {"spin": "minority", "mean_eV": 2.43, "range_eV": [2.38, 2.47], "filled_percent": 0, "on_the_dopant_percent": 84, "on_its_neighbours_percent": 2, "can_hold_electrons": 1}], "dopant's_own_levels": [{"shell": "d", "lies": "in the gap", "spin": "majority", "mean_eV": 1.11, "range_eV": [1.08, 1.15], "filled_percent": 100, "on_the_dopant_percent": 82}, {"shell": "d", "lies": "in the gap", "spin": "majority", "mean_eV": 1.78, "range_eV": [1.74, 1.81], "filled_percent": 0, "on_the_dopant_percent": 84}, {"shell": "d", "lies": "in the conduction band", "spin": "majority", "mean_eV": 2.83, "range_eV": [2.46, 3.58], "filled_percent": 0, "on_the_dopant_percent": 51}, {"shell": "d", "lies": "in the conduction band", "spin": "minority", "mean_eV": 3.04, "range_eV": [2.38, 4.48], "filled_percent": 0, "on_the_dopant_percent": 58}], "energies_looked_at_eV": [-1.2, 5.9], "notes": ["The cell's own gap is narrower than that between these edges, since other states lie between them."]}, "TASK, a meta-GGA made for band gaps": {"k_mesh": "3×3×3, through Γ", "spin": "It was started with a moment, and the array's moments are all parallel. An edge's level is the two spins' mean.", "outcome": "It gives no free carriers.", "moment_bohr_magnetons": {"cell": 1.0, "in_the_dopant's_sphere": 1.11, "in_its_neighbours'": -0.16}, "undoped_gap_eV": 2.955, "conduction_edge": {"note": "It isn't well defined, since the dopant spreads its weight over levels that lie well apart.", "split_in_the_majority_spin_between": [{"shift_eV": -0.275, "weight_percent": 11}, {"shift_eV": -0.234, "weight_percent": 13}, {"shift_eV": -0.089, "weight_percent": 25}, {"shift_eV": 0.081, "weight_percent": 37}]}, "valence_edge": {"shift_eV": -0.051, "weight_kept_percent": 95, "on_the_dopant_percent": 0.9, "minority_spin_over_majority_eV": 0.005}, "gap_between_the_cell's_filled_and_empty_bands_at_the_k_points_run_eV": 0.591, "impurity_bands_in_the_gap": [{"spin": "majority", "mean_eV": 1.24, "range_eV": [1.21, 1.29], "filled_percent": 100, "on_the_dopant_percent": 82, "on_its_neighbours_percent": 5, "can_hold_electrons": 1}, {"spin": "majority", "mean_eV": 1.91, "range_eV": [1.88, 1.94], "filled_percent": 0, "on_the_dopant_percent": 85, "on_its_neighbours_percent": 3, "can_hold_electrons": 1}, {"spin": "minority", "mean_eV": 2.85, "range_eV": [2.8, 2.89], "filled_percent": 0, "on_the_dopant_percent": 85, "on_its_neighbours_percent": 2, "can_hold_electrons": 1}, {"spin": "majority", "mean_eV": 2.86, "range_eV": [2.73, 2.96], "filled_percent": 0, "on_the_dopant_percent": 58, "on_its_neighbours_percent": 11, "can_hold_electrons": 2}], "dopant's_own_levels": [{"shell": "d", "lies": "in the gap", "spin": "majority", "mean_eV": 1.24, "range_eV": [1.21, 1.29], "filled_percent": 100, "on_the_dopant_percent": 82}, {"shell": "d", "lies": "in the gap", "spin": "majority", "mean_eV": 1.91, "range_eV": [1.88, 1.94], "filled_percent": 0, "on_the_dopant_percent": 85}, {"shell": "d", "lies": "in the gap", "spin": "majority", "mean_eV": 2.95, "range_eV": [2.73, 3.28], "filled_percent": 0, "on_the_dopant_percent": 58}, {"shell": "d", "lies": "in the conduction band", "spin": "minority", "mean_eV": 3.4, "range_eV": [2.8, 4.18], "filled_percent": 0, "on_the_dopant_percent": 61}], "energies_looked_at_eV": [-1.1, 6.5]}, "LAK, a meta-GGA made for gaps and bonding": {"k_mesh": "3×3×3, through Γ", "spin": "It was started with a moment, and the array's moments are all parallel. An edge's level is the two spins' mean.", "outcome": "It gives no free carriers.", "moment_bohr_magnetons": {"cell": 1.0, "in_the_dopant's_sphere": 0.99, "in_its_neighbours'": -0.09}, "undoped_gap_eV": 3.008, "gap_change_eV": 0.009, "conduction_edge": {"shift_eV": -0.041, "weight_kept_percent": 65, "on_the_dopant_percent": 17.0, "split_in_the_minority_spin_between": [{"shift_eV": -0.133, "weight_percent": 36}, {"shift_eV": -0.027, "weight_percent": 29}, {"shift_eV": 0.043, "weight_percent": 13}, {"shift_eV": 0.088, "weight_percent": 13}], "minority_spin_over_majority_eV": -0.089}, "valence_edge": {"shift_eV": -0.05, "weight_kept_percent": 96, "on_the_dopant_percent": 1.0, "minority_spin_over_majority_eV": 0.003}, "gap_between_the_cell's_filled_and_empty_bands_at_the_k_points_run_eV": 0.859, "impurity_bands_in_the_gap": [{"spin": "majority", "mean_eV": 1.09, "range_eV": [1.06, 1.12], "filled_percent": 100, "on_the_dopant_percent": 82, "on_its_neighbours_percent": 4, "can_hold_electrons": 1}, {"spin": "majority", "mean_eV": 2.02, "range_eV": [1.98, 2.05], "filled_percent": 0, "on_the_dopant_percent": 86, "on_its_neighbours_percent": 3, "can_hold_electrons": 1}, {"spin": "minority", "mean_eV": 2.71, "range_eV": [2.67, 2.75], "filled_percent": 0, "on_the_dopant_percent": 85, "on_its_neighbours_percent": 2, "can_hold_electrons": 1}, {"spin": "majority", "mean_eV": 2.88, "range_eV": [2.75, 2.97], "filled_percent": 0, "on_the_dopant_percent": 58, "on_its_neighbours_percent": 10, "can_hold_electrons": 2}], "dopant's_own_levels": [{"shell": "d", "lies": "in the gap", "spin": "majority", "mean_eV": 1.09, "range_eV": [1.06, 1.12], "filled_percent": 100, "on_the_dopant_percent": 82}, {"shell": "d", "lies": "in the gap", "spin": "majority", "mean_eV": 2.02, "range_eV": [1.98, 2.05], "filled_percent": 0, "on_the_dopant_percent": 86}, {"shell": "d", "lies": "in the conduction band", "spin": "majority", "mean_eV": 3.08, "range_eV": [2.75, 3.92], "filled_percent": 0, "on_the_dopant_percent": 55}, {"shell": "d", "lies": "in the conduction band", "spin": "minority", "mean_eV": 3.27, "range_eV": [2.67, 4.12], "filled_percent": 0, "on_the_dopant_percent": 63}], "energies_looked_at_eV": [-1.2, 6.3], "notes": ["The cell's own gap is narrower than that between these edges, since other states lie between them."]}}, "run_times": ["PBEsol relaxation of a doped cell in VASP, 12 runs (72 atoms): 474 to 917 s each on 8 vCPUs (AMD EPYC, Intel Xeon).", "r²SCAN relaxation of a doped cell in VASP, 8 runs (72 to 128 atoms): 378 to 3,184 s each on 32 vCPUs (AMD EPYC, Intel Xeon).", "r²SCAN bands of the doped cell in VASP (128 atoms): 1,507 s on 32 vCPUs (Intel Xeon).", "r²SCAN bands of the undoped cell in VASP (128 atoms): 556 s on 32 vCPUs (AMD EPYC).", "TASK bands of the doped cell in VASP (128 atoms): 1,870 s on 32 vCPUs (Intel Xeon).", "TASK bands of the undoped cell in VASP (128 atoms): 659 s on 32 vCPUs (AMD EPYC).", "LAK bands of the doped cell in VASP (128 atoms): 1,850 s on 32 vCPUs (AMD EPYC).", "LAK bands of the undoped cell in VASP (128 atoms): 615 s on 32 vCPUs (AMD EPYC).", "HSE06 bands of the doped cell in VASP (128 atoms): 15,753 s on 32 vCPUs (AMD EPYC).", "HSE06 bands of the undoped cell in VASP (128 atoms): 5,577 s on 32 vCPUs (AMD EPYC).", "r²SCAN stress of the doped cell in VASP (128 atoms): 2,638 s on 32 vCPUs (AMD EPYC).", "r²SCAN stress of the undoped cell in VASP (128 atoms): 733 s on 32 vCPUs (AMD EPYC)."]}